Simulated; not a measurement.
{"formula": "SnNTe", "space_group": "P2_1/c", "property": "dielectric response", "method": {"name": "r²SCAN perturbation theory for the field, and r²SCAN+rVV10 finite displacements for the vibrations, at 0 K", "program": "dft", "known_error": "In our tests against measurements, in r²SCAN, electronic permittivities of main-group and closed-shell compounds were typically 4% too high (65 crystals)."}, "notes": ["In our tests on crystals that have gaps under 1.5 eV and no Pb or Bi, the electronic permittivity was up to 40% off.", "The indices and the reflectance, at normal incidence, hold well below the gap and above the vibrations, and the polarisability is by Clausius and Mossotti's relation. A single permittivity is a mean over directions, and the single index and the reflectance follow from the mean electronic permittivity. The principal indices are listed lowest first, and the birefringence is their spread.", "Tensors have x along a and y in the plane of a and b, and a Born tensor is that of the atom at its site's listed position, with a row for each direction of the field.", "The listed frequencies are harmonic, at Γ and transverse, with each degenerate set given once, and a negative one is imaginary. Stability away from Γ wasn't calculated.", "The values leave out spin–orbit coupling.", "The remaining notes are on the crystal's structure and ground state.", "Without spin–orbit coupling, a narrow gap in r²SCAN+rVV10 of a compound of Sb, Te, Hg or Tl can be too wide as well as too narrow.", "With spin–orbit coupling a gap in r²SCAN+rVV10 is usually too narrow, so it needn't be nearer the real one than the gap without."], "caution": "Some of these results are doubtful; see the notes after them.", "values": {"static_permittivity": null, "electronic_permittivity": 21.7, "ionic_permittivity": null, "refractive_index": 4.66, "principal_refractive_indices": [1.898, 5.544, 5.55], "birefringence": 3.653, "reflectance_below_the_gap": 0.418, "electronic_polarisability_Å3_per_formula_unit": 20.1, "static_permittivity_tensor": null, "electronic_permittivity_tensor": [[4.92, 0, -5.83], [0, 30.8, 0], [-5.83, 0, 29.4]], "born_charges_e": [{"site": "Sn", "mean": 5.16, "tensor": [[0.99, 0.03, -1.46], [0.02, 7.41, 0.04], [-1.5, 0.03, 7.08]]}, {"site": "N", "mean": -0.04, "tensor": [[-0.04, 0.01, -0.01], [-0.02, -0.04, 0.03], [0.02, 0.03, -0.04]]}, {"site": "Te", "mean": -5.12, "tensor": [[-0.95, 0, 1.46], [0.01, -7.37, -0.07], [1.48, -0.02, -7.04]]}], "infrared_active_frequencies_cm-1": [-29, -27, -12, 18, 29, 38, 46, 70, 90, 91, 97, 97, 109, 151, 161], "permittivity_that_each_adds": null, "other_optical_frequencies_cm-1": [40, 40, 46, 61, 64, 64, 70, 75, 75, 96, 98, 110, 120, 120, 141, 151, 2373, 2373], "highest_polar_longitudinal_frequency_cm-1": 163}, "structure": {"cell": {"a": 9.762, "b": 4.502, "c": 9.012, "beta": 102.69}, "sites": [["Sn", "4e", 0.1399, 0.2483, 0.4075], ["N", "4e", 0.4854, 0.0978, 0.9638], ["Te", "4e", 0.1641, 0.7505, 0.164]], "relaxed_in": "r²SCAN+rVV10", "starting_structure": "a calculated one from the Alexandria database"}, "ground_state": {"method": "r²SCAN+rVV10", "program": "dft", "energy_above_hull_meV_per_atom": 77, "magnetic_order": "none"}, "notes_on_the_results": {"notes": ["Light that passes straight through the layers has indices of 5.544 and 5.550, which differ by 0.007. The least direct gap is only 0.74 eV in r²SCAN+rVV10, whose gaps are usually too narrow, so the electronic permittivity and the figures that grow with it may be too large. In our tests r²SCAN's ε∞ was 7% above measurement in GaAs, but 29% in Cu₂O, whose band edge has d states.", "The static permittivity is too unsure to count as a result. A vibration at Γ is imaginary, at 29i cm⁻¹, so in r²SCAN+rVV10 the crystal would distort, unless zero-point motion or heat holds it. The ions' response holds only at a minimum. Moving the atoms along the vibration at 29i cm⁻¹ would lower the space group to Pc. From the electrons and the real vibrations alone, the static permittivity would be 32.8 along b, and from 3.73 to 45.6 in the plane of a and c, with a mean of 27.4. That leaves out a polar vibration that came out imaginary or at zero, so a real crystal's value may be far higher for a field along that vibration's dipole.", "The lowest optical vibration's kinetic energy is 54% Sn and 42% Te, and the highest one's 100% N.", "The structure's symmetry forbids piezoelectricity."]}, "run_times": {"this_property": ["r²SCAN+rVV10 finite-difference Γ-point phonons with their ground state, 2 runs (12 atoms): 5.8 min (100 k-points) and 16 min (400 k-points) on 16 vCPUs (Intel Xeon).", "r²SCAN DFPT permittivity and Born charges with their ground state (12 atoms, 100 k-points, 440-point k-mesh for the density and further k-points of its own for the field's response): 11 min on 16 vCPUs (AMD EPYC).", "Together these used 8.5 vCPU-hours."]}}